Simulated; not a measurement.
{"formula": "Ba2LaTe3", "space_group": "C2/m", "property": "orbital make-up of the electronic states", "method": {"name": "r²SCAN+rVV10, with Löwdin's projections of the states", "program": "our DFT code", "known_error": "In our tests on 61 crystals, our DFT code and VASP agreed within 0.05 eV on a centre and 1 point on a share nine times in ten, but another choice of orbitals often changes a share by 10 to 60% of itself, and typically moves a centre by 0.1 eV, or by 0.3 for an early metal's d and 0.7 for a metal's p."}, "notes": ["Our DFT code projects the states on free atoms' orbitals, made orthogonal by Löwdin's method, and our own script averages over energy, so counts and shares are approximate.", "A shell's centre is the mean energy of the middle 80% of its filled states, over all its element's atoms, and its marks are the means around their 10% and 90% points. Its count includes its share of the bonds, so a formally empty shell has one too.", "Energies are from the Fermi level, and states are counted down to −12 eV, or −17 for Ba 5p, La 5d, Te 5s and Te 5p. A shell may have gaps between its marks, so its centre is a mean and needn't be a level. Weight in a distant band can pull a mark far out, and the centre too.", "Densities of states are of both spins, and are converged to about 5%, except beside narrow peaks and in dips. Those at the Fermi level are averaged over about 0.1 eV, so beside a steep edge they take in its tail.", "The rest of the states lies in shells that aren't named, such as most elements' outer s, or in no orbital, as between the atoms. Most metals' empty p shells aren't projected on, so their neighbours' counts and shares take in part of that weight.", "The empty d shell of Ba is projected on for the shares, and not for the counts.", "The d shells of Ba and La are wide enough to take in part of the neighbours' states, so their weight in the filled states and at the Fermi level can be too high.", "The f shell of La is empty in the free atom, so its count is mixed in from other states, and its weight in the filled states and at the Fermi level depends much on the projection.", "These states are calculated without spin–orbit coupling, which would split Ba 5p and Te 5p."], "caution": "The crystal's structure or ground state is in some doubt; see the notes after the results.", "values": {"filled_shells": {"Ba 5p": {"electrons_per_atom": 6.0, "centre_eV": -14.62, "lower_mark_eV": -14.9, "upper_mark_eV": -13.9}, "La 5d": {"electrons_per_atom": 2.1, "centre_eV": null, "lower_mark_eV": null, "upper_mark_eV": -0.2}, "La 4f": {"electrons_per_atom": 0.2, "centre_eV": -2.61, "lower_mark_eV": -4.6, "upper_mark_eV": -0.1}, "Te 5s": {"electrons_per_atom": 1.8, "centre_eV": -11.8, "lower_mark_eV": -12.7, "upper_mark_eV": -11.6}, "Te 5p": {"electrons_per_atom": 5.0, "centre_eV": -3.52, "lower_mark_eV": -4.4, "upper_mark_eV": -2.9}}, "states_at_the_fermi_level_per_eV_per_atom": 0.39, "mean_states_per_eV_per_atom_in_ranges_from_the_fermi_level": {"−1.5 to 0 eV": 0.11, "−0.3 to 0 eV": 0.32, "0 to 0.3 eV": 0.53, "0 to 1.5 eV": 2.04}, "shares_at_the_fermi_level_percent": {"Ba 5d": 42, "La 5d": 40, "La 4f": 7, "Te 5p": 6, "the rest": 5}, "states_at_the_fermi_level_per_eV_per_atom_of_its_element": {"Ba 5d": 0.49, "La 5d": 0.94, "La 4f": 0.16, "Te 5s": 0.002, "Te 5p": 0.046}}, "structure": {"cell": {"a": 8.3, "b": 14.371, "c": 8.371, "beta": 109.35}, "sites": [["Ba", "2a", 0, 0, 0], ["Ba", "2d", 0, 0.5, 0.5], ["Ba", "4g", 0, 0.3375, 0], ["La", "4h", 0, 0.1676, 0.5], ["Te", "4i", 0.2313, 0, 0.732], ["Te", "8j", 0.2481, 0.1731, 0.2636]], "relaxed_in": "r²SCAN+rVV10", "starting_structure": "a calculated one from the Alexandria database"}, "ground_state": {"method": "r²SCAN+rVV10", "program": "our DFT code", "energy_above_hull_meV_per_atom": 32, "magnetic_order": "none"}, "notes_on_the_results": {"notes": ["Part of La 5d lies far down, among the s bands, which pull its lower mark down to −8.9 eV, and can pull its centre too, which comes out at −3.33 eV, so neither is given as a value.", "Within 1.5 eV of the Fermi level the density of states, per eV and atom and averaged over about 0.1 eV, is highest (7.27) at +1.00 eV. It stays above half of that from +0.83 to +1.13 eV. Unaveraged, it is under 0.002, as in a gap or a very light band, from about −2.39 to −0.79 eV.", "The remaining notes are on the crystal's structure and ground state.", "Another structure of this formula, one from OQMD in space group P-3m1, lies 6 meV per atom below the crystal."]}, "run_times": {"this_property": ["Our DFT code, r²SCAN+rVV10 single point with density of states, 2 runs (12 atoms, 5×5×5 k-mesh, 900-point k-mesh for the density of states): 2.1 to 2.2 min each on 16 vCPUs (Intel Xeon).", "Of these, the runs added for the analysis of the shells (methods run: r²SCAN+rVV10) used 34 vCPU-minutes.", "Of these, the runs added for the analysis of the Fermi level (methods run: r²SCAN+rVV10) used 36 vCPU-minutes.", "A calculation may also rest on runs that weren't added for it."]}}